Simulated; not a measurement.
{"formula": "Mg4HgS5", "space_group": "R3m", "property": "point defect", "of": {"defect": "interstitial S"}, "method": {"name": "HSE06 supercell at one k-point, with the atoms held where r²SCAN left them after a search in PBEsol, and corrected for its size", "program": "VASP 6.6.1, with our DFT code for the band gap and the permittivities, and pydefect 0.10.1 for the correction"}, "notes": ["Charges from +2 to −2 were calculated, in a supercell of 70 atoms whose images lie 10.7 Å apart. There, at one mean-value k-point, away from Γ, VASP relaxed 16 defect structures with PBEsol, and then, with r²SCAN, the best at each charge that the defect held. A relaxation stops, often at its first step in the second functional, once it is predicted to gain under 4 meV more in the first or 8 meV in the second, and that gain is counted. One that runs out of steps may have up to 50 meV left. The size correction (after Kumagai and Oba) uses a static permittivity of 7.3 to 8.7 by axis.", "Only its likeliest places were calculated, so a lower one may have been missed. Only the nearest neighbours are listed, so longer bonds may be left out.", "The remaining notes are on the crystal's structure and ground state.", "The gap in r²SCAN is typically 20 to 30% too narrow, by our tests."], "structure": {"cell": {"a": 4.044, "c": 49.432}, "sites": [["Mg", "3a", 0, 0, 0], ["Mg", "3a", 0, 0, 0.1969], ["Mg", "3a", 0, 0, 0.3988], ["Mg", "3a", 0, 0, 0.7978], ["Hg", "3a", 0, 0, 0.597], ["S", "3a", 0, 0, 0.1472], ["S", "3a", 0, 0, 0.3492], ["S", "3a", 0, 0, 0.5454], ["S", "3a", 0, 0, 0.7482], ["S", "3a", 0, 0, 0.9505]], "relaxed_in": "r²SCAN", "starting_structure": "a calculated one from the Alexandria database"}, "values": {"host_band_gap_eV": 2.28, "stable_charges": [2, 0], "transition_levels": [{"charges": "+2/0", "above_valence_band_eV": 0.31, "below_conduction_band_eV": 1.97}]}, "ground_state": {"method": "r²SCAN", "program": "our DFT code", "energy_above_hull_meV_per_atom": 38, "magnetic_order": "none"}, "notes_on_the_results": {"notes": ["VASP then ran HSE06 on five of the defect's structures and on the perfect cell, with the atoms held. Those are the states that were stable in r²SCAN or might become so, and the hybrid hasn't tested any other charge. The valence-band top is the perfect cell's highest level, moved by r²SCAN's step from its k-point to the true top, and the gap of 2.3 eV is HSE06's by our DFT code. These values leave out spin–orbit coupling, which narrows the ground state's gap by 0.03 eV.", "As the Fermi level rises through the gap, the defect's charge goes from +2 to 0. (+2/0) lies 0.31 eV above the valence-band top and 1.97 eV below the conduction-band bottom. It takes more than one electron at once (negative U), and there the charge +1 lies 0.45 eV higher. No negative state was found to be stable in the gap (though the crossing (0/−2) lies only 0.22 eV inside the conduction band).", "Counting from the valence-band top, the study from r²SCAN's energies, in the same gap, has (+2/0) at 0.35 eV.", "At a charge of 0, it has 1 S at 2.11 Å and 3 Mg at 2.40 to 2.58 Å, and one S atom has moved 1.1 Å away from it. At a charge of +2, it has 2 S at 2.09 Å, and one Hg atom has moved 1.4 Å away from it."], "on_the_method": {"known_error": "This sort of defect wasn't checked systematically, but donors' levels deeper than 0.1 eV were 0.3 eV from measured ones on average, and anion vacancies' 0.5 eV."}}, "run_times": {"this_property": ["Our DFT code, r²SCAN single point (10 atoms, 49 k-points): 8 s on 4 vCPUs (AMD EPYC).", "Our DFT code, HSE06 single point (10 atoms, 49 k-points): 19 s on 16 vCPUs (Intel Xeon).", "Our DFT code, r²SCAN single point with band energies (10 atoms, 100 k-points, bands at 4 k-points): 6 s on 4 vCPUs (AMD EPYC).", "Our DFT code, r²SCAN DFPT Γ-point phonons, permittivity and Born charges with their ground state (10 atoms, 100 k-points, further k-points of its own for the field's response): 55 s on 16 vCPUs (AMD EPYC).", "pydefect, finite-size charge corrections, 26 runs: 2 to 6 s each on 4 vCPUs, summing to 77 s.", "Its runs, timed or not, include those on the perfect crystal, and the semilocal search for the defect's structures."]}}